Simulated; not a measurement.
{"formula": "RbGdP2S6", "space_group": "P-1", "property": "electric field gradients and quadrupole couplings", "method": {"name": "r²SCAN+rVV10", "program": "dft", "known_error": "In our tests on 74 crystals, none a known magnet or with a U, 83 quadrupole couplings lay typically 10% from the measured ones, but small ones can be far off, and in four salts with nearly degenerate d orbitals Fe's Mössbauer splittings were mostly 1.6 to 3 times too large."}, "notes": ["The gradients are for atoms at rest. Vzz is the tensor's principal value of largest size. A coupling is the size of eQVzz/h, for the isotope's tabulated quadrupole moment Q (Stone, IAEA, INDC(NDS)-0833, 2021). A site's number counts its element's sites in the structure's order.", "Spin–orbit coupling is left out, which can move the gradients at and beside Gd. In our tests it moved some heavy elements' by next to nothing, and Bi's in Bi₂Se₃ by over half.", "The gradient at Gd is less sure than the known error says: in our tests on three metals, Gd's was 0.4 to 1.6 times the measured one.", "The gradients are those of the magnetic state, whose order, uneven filling of the orbitals or slight distortion can give a site a gradient or an asymmetry that the structure's symmetry forbids. Where it makes a site's atoms differ, the largest is given. An NQR line leaves out the hyperfine field of that order, which would split it.", "The remaining notes are on the crystal's structure and ground state.", "The gap in r²SCAN+rVV10 is typically 20 to 30% too narrow, by our tests.", "r²SCAN+rVV10 can choose the wrong magnetic order, or give one to a crystal that really has none."], "caution": "Some of these results are doubtful; see the notes after them.", "structure": {"cell": {"a": 7.207, "b": 7.301, "c": 9.216, "alpha": 93.41, "beta": 91.95, "gamma": 90.88}, "sites": [["Rb", "2i", 0.0205, 0.0836, 0.2514], ["Gd", "2i", 0.4763, 0.6161, 0.2539], ["P", "2i", 0.1489, 0.5235, 0.9683], ["P", "2i", 0.448, 0.8867, 0.5649], ["S", "2i", 0.1491, 0.4949, 0.7492], ["S", "2i", 0.2232, 0.7725, 0.058], ["S", "2i", 0.2207, 0.7807, 0.4526], ["S", "2i", 0.3188, 0.3326, 0.0525], ["S", "2i", 0.3546, 0.311, 0.4503], ["S", "2i", 0.4203, 0.0048, 0.7654]], "relaxed_in": "r²SCAN+rVV10", "starting_structure": "a guess, made by putting other elements into another crystal's structure, and relaxing or resizing it with learned potentials"}, "values": {"sites": {"Rb": {"Vzz_1e21_V_per_m2": 1.86, "asymmetry": 0.86, "Vzz_axis": "at 66° to its shortest bond (to S)", "isotope": "87Rb", "quadrupole_coupling_size_MHz": 6.02, "highest_NQR_line_MHz": 3.36}, "Gd": {"Vzz_1e21_V_per_m2": 9.36, "asymmetry": 0.51, "isotope": "155Gd", "quadrupole_coupling_size_MHz": 287, "highest_NQR_line_MHz": 150}, "P1": {"Vzz_1e21_V_per_m2": 0.82, "asymmetry": 0.49}, "P2": {"Vzz_1e21_V_per_m2": 1.24, "asymmetry": 0.08}, "S1": {"Vzz_1e21_V_per_m2": 17.5, "asymmetry": 0.28, "isotope": "33S", "quadrupole_coupling_size_MHz": 29.4, "highest_NQR_line_MHz": 14.9}, "S2": {"Vzz_1e21_V_per_m2": 17.3, "asymmetry": 0.23, "isotope": "33S", "quadrupole_coupling_size_MHz": 29.0, "highest_NQR_line_MHz": 14.6}, "S3": {"Vzz_1e21_V_per_m2": 18.1, "asymmetry": 0.27, "isotope": "33S", "quadrupole_coupling_size_MHz": 30.3, "highest_NQR_line_MHz": 15.3}, "S4": {"Vzz_1e21_V_per_m2": 17.1, "asymmetry": 0.1, "isotope": "33S", "quadrupole_coupling_size_MHz": 28.6, "highest_NQR_line_MHz": 14.3}, "S5": {"Vzz_1e21_V_per_m2": 17.2, "asymmetry": 0.34, "isotope": "33S", "quadrupole_coupling_size_MHz": 28.8, "highest_NQR_line_MHz": 14.7}, "S6": {"Vzz_1e21_V_per_m2": 18.1, "asymmetry": 0.2, "isotope": "33S", "quadrupole_coupling_size_MHz": 30.3, "highest_NQR_line_MHz": 15.3}}}, "ground_state": {"method": "r²SCAN+rVV10", "program": "dft", "energy_above_hull_meV_per_atom": 0, "magnetic_order": "ferromagnetic", "kind_of_order_is_decided_in_this_method": false}, "notes_on_the_results": {"notes": ["Where the asymmetry is near 1, Vzz's sign and axis say little.", "The remaining notes are on the crystal's structure and ground state.", "The magnetic order is undecided, since the lowest states are too close to rank with confidence."]}, "run_times": {"this_property": ["r²SCAN+rVV10 single point with electric field gradients (20 atoms, 80 k-points, spin-polarised): 93 s on 16 vCPUs (Intel Xeon)."]}}